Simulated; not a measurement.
{"formula": "V4Mo2Al3C3", "space_group": "C2/c", "property": "plasma frequency and Fermi velocity", "method": {"name": "r²SCAN", "program": "The DFT code and BoltzTraP2 26.3.1", "known_error": "In our tests on 28 metals, its plasma frequencies missed the measured ones by 13% in the median and were mostly too high, most of all in the magnets Fe and FeSn, at 1.7 and 2.6 times the measured."}, "notes": ["BoltzTraP2 interpolated the bands from 1587 irreducible k-points. The sums over the Fermi surface are at 300 K, without spin–orbit coupling. The plasma frequency is Drude's, unscreened. All electrons are taken to have one mean free path λ, which isn't calculated. Correlations that make electrons heavier are left out."], "values": {"plasma_frequency_eV": 3.74, "rms_fermi_velocity_1e5_m_per_s": 3.82, "resistivity_times_mean_free_path_1e-16_ohm_m2": 13.9, "lowest_plasma_frequency_eV": 2.39, "highest_plasma_frequency_eV": 4.26, "resistivity_times_mean_free_path_along_best_axis_1e-16_ohm_m2": 11.0, "resistivity_times_mean_free_path_along_worst_axis_1e-16_ohm_m2": 28.0}, "structure": {"cell": {"a": 8.804, "b": 5.085, "c": 13.505, "beta": 102.53}, "sites": [["V", "8f", 0.1116, 0.085, 0.0848], ["V", "8f", 0.2226, 0.0825, 0.4152], ["Mo", "8f", 0.0525, 0.4177, 0.9101], ["Al", "4e", 0, 0.9282, 0.25], ["Al", "8f", 0.1727, 0.4104, 0.2503], ["C", "4c", 0.25, 0.25, 0], ["C", "8f", 0.086, 0.2421, 0.5]], "relaxed_in": "r²SCAN", "starting_structure": "a calculated one from the Open Quantum Materials Database"}, "ground_state": {"method": "r²SCAN", "program": "dft", "energy_above_hull_meV_per_atom": 68, "magnetic_order": "none"}, "notes_on_the_results": {"notes": ["The plasma frequency is 4.26 eV along b, 4.26 along a and 2.39 normal to the ab plane, with a root mean square of 3.74. On their own k-mesh, these sums have 0.45 states per eV and atom at the Fermi level.", "The resistivity times λ is 11.0 × 10⁻¹⁶ Ω m² along a, 11.3 along b and 28.0 normal to the ab plane, with a harmonic mean of 13.9."]}, "run_times": {"this_property": ["r²SCAN single point with band energies, 8 runs (24 atoms, 192 k-points): from 18 s (bands at 70 k-points) to 57 s (bands at 794 k-points) on 16 vCPUs (AMD EPYC), summing to 4.7 min.", "BoltzTraP2, band interpolation and Boltzmann transport, 4 runs (24 atoms, 11 bands): from 3 s (70 irreducible k-points) to 18 s (1,587 irreducible k-points) on 4 vCPUs (AMD EPYC), summing to 31 s.", "Together these used 77 vCPU-minutes."]}}